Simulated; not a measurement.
{"step": "CH3C(O)CHC(CH2)O* → CH2C(O)CHC(CH2)O* + H*", "face": "NiSi(010)", "about": "Part of a network of reactions for the thermal atomic layer deposition of NiSi on itself. The slab was cut from the crystal at rev-vdW-DF2's lattice (a = 5.156, b = 3.364, c = 5.600 Å), and is 6.7 Å thick, with its lowest 40% of atoms held and Ni and Si outermost. In rev-vdW-DF2 its surface energy is 16% above that of the lowest face that was tried, (111), at chemical potentials midway between those of the film's equilibria with its two neighbouring solids. In rev-vdW-DF2's tests of this slab with Cl, CO and an adatom, a finer k-mesh than the energies' moved an energy of adsorption by up to 0.01 eV (0.9%), a wider cell (where the site was the same) by 0.05 eV (3.9%), and more held layers by 0.03 eV (2.3%), where the percentages are of those energies' mean size. Large adsorbates in the wide cell also shift the top atoms sideways, by up to 0.5 Å, which those tests don't cover. ", "method": "Plane-wave PAW DFT in our DFT code. rev-vdW-DF2 made the structures and vibrations, from starts that learned potentials proposed, and r²SCAN+rVV10, optB88-vdW and RPBE are single points on those structures. optB88-vdW is close kin to rev-vdW-DF2, so their agreement shows little, and RPBE has no dispersion, so it binds large fragments too weakly. A star marks what is adsorbed. Each fragment is alone in its cell on a clean face, where a film that grows is crowded and rough. Energies are electronic, with no zero-point energy unless they say so. The slab is Ni40Si40, with its lowest 32 atoms held, in a cell of 1.16 nm² by 25 Å, with a dipole correction. Its k-mesh is 2×2 shifted for structures and 3×3 shifted for energies, which are extrapolated from a Gaussian smearing of 0.2 eV. Each energy had a search for lower electronic states. rev-vdW-DF2's also tested for a magnet, and the other methods have spin only where it found one. Wavenumbers are with the slab held still, so by the reduced mass the stretch of a bond to one of its atoms is too low, by up to about half where that atom is much the lighter. Reactants and products are each at their lowest found, and apart, from runs that aren't among those timed here. Atoms count as bonded within 1.22 times the sum of their covalent radii plus 0.1 Å, and hollows of different stacking aren't told apart.", "search": "The learned potential PET-MAD began 18 scans and 40 guesses with the bonds half made, and refined the lowest, which it also tried at 24 other places. Another learned potential climbed from 32 copies of the lowest tops. DFT tried 2 of the lowest paths, and a lower one may exist. Moves between sites and conformers are taken to be faster than the step. One calculator jumped between all these structures, which is the likely cause of any warning on its trajectory's energy.", "known_errors": ["Against 15 barriers of small molecules on Ru, Rh, Ir and NiAl, derived from measurements (three are those of functionals that match molecular beams, one of them RPBE), the mean absolute error was 0.41 eV (46% of the mean size) in rev-vdW-DF2, 0.50 (55%) in r²SCAN+rVV10, 0.35 (39%) in optB88-vdW and 0.16 (18%) in RPBE. On average rev-vdW-DF2 put the 7 from the gas 0.56 eV (77%) too low, the 5 splittings on the surface 0.29 eV (31%) too low and the 3 recombinations 0.28 eV (22%) too high. In rev-vdW-DF2, 29 differences between them of over 0.2 eV (0.87 on average) were 58% off, and 86% had the right sign. So rev-vdW-DF2 missed our pass mark (0.2 eV and 25%, with differences under 50% off and 85% right in sign). RPBE met it. Trends between faces are barely tested. No measured case had a halogen, a precursor or a large ligand, or was on Mo or a silicide.", "A random 162 steps were searched again on PET-MAD alone, about three times as hard and from another seed. In rev-vdW-DF2 its top was over 0.1 eV lower (about 14% of a typical barrier) in 24, and that much higher in 11. Only 10 of the lower ones were converged saddles that lead to the products, and those were at most 0.5 eV lower.", "As a test of the program alone, VASP made r²SCAN+rVV10 single points on the same structures for 1099 steps of smaller fragments without spin. Its barriers differed from our DFT code's by a mean 0.004 eV (0.6% of their mean size), and by at most 0.03."], "outcome": "The top is a saddle that was converged on DFT's forces, with a negative curvature along its mode. DFT relaxations from its two sides gave the structures before and after it. Those could stop at 0.05 eV/Å, so either may be a shelf and no true minimum.", "top_above_the_reactants_eV": {"rev-vdW-DF2": 0.89, "r²SCAN+rVV10": 0.92, "optB88-vdW": 0.97, "RPBE": 1.1, "range": "0.21 eV, 22% of their mean size (0.08 eV without RPBE)"}, "reaction_energy_eV": {"rev-vdW-DF2": 0.03, "r²SCAN+rVV10": -0.04, "optB88-vdW": 0.03, "RPBE": 0.19, "range": "0.23 eV, of values near zero (0.07 eV without RPBE)", "signs": "differ, but only by RPBE's"}, "rates": {"about": "By transition-state theory, at kT/h over the highest in free energy of the top and the two sides, with no tunnelling, diffusion or count of equivalent paths. Where two fragments meet, a constant is per site, and is to be multiplied by both coverages. The adsorbate's atoms vibrate harmonically on a rigid slab, with imaginary modes and those under 50 cm⁻¹ raised to that, which understates the entropy of what is loosely bound.", "°C": [200, 300, 400], "forward": {"rev-vdW-DF2_zero_point_change_to_the_top_eV": -0.16, "rev-vdW-DF2_prefactor_over_the_top_at_300_°C_per_s": "2.8e+12", "log10_rate_constant_per_s": {"rev-vdW-DF2": [4.6, 6.0, 7.0], "r²SCAN+rVV10": [4.3, 5.7, 6.8], "optB88-vdW": [3.7, 5.3, 6.4], "RPBE": [2.3, 4.1, 5.4], "range": [2.3, 1.9, 1.6], "range_without_RPBE": [0.9, 0.7, 0.6]}}, "backward": {"rev-vdW-DF2_zero_point_change_to_the_top_eV": -0.05, "rev-vdW-DF2_prefactor_over_the_top_at_300_°C_per_s": "6.8e+12", "log10_rate_constant_per_s": {"rev-vdW-DF2": [4.2, 5.7, 6.8], "r²SCAN+rVV10": [3.1, 4.8, 6.0], "optB88-vdW": [3.3, 5.0, 6.2], "RPBE": [3.6, 5.3, 6.4], "range": [1.1, 0.9, 0.8], "range_without_RPBE": [1.1, 0.9, 0.8]}}}, "in_rev-vdW-DF2": {"apart": {"CH3C(O)CHC(CH2)O*": "C to 1 Si; O to 1 Si (×2); C to 1 Ni; C to 1 Ni and 1 Si", "CH2C(O)CHC(CH2)O*": "C to 1 Ni (×3); O to 1 Si (×2); C to 1 Si", "H*": "H to 1 Si"}, "along_the_path": {"before": {"eV_against_the_top_on_the_structures_mesh": -0.71, "parting_C9–H11_Å": 1.1, "bonded": "C to 1 Si; O to 1 Si (×2); C to 1 Ni; C to 1 Ni and 1 Si"}, "top": {"eV_against_the_top_on_the_structures_mesh": 0.0, "parting_C9–H11_Å": 1.6, "bonded": "C to 1 Si; O to 1 Si (×2); C to 1 Ni (×3); H to 1 Ni"}, "after": {"eV_against_the_top_on_the_structures_mesh": -0.29, "parting_C9–H11_Å": 2.34, "bonded": "C to 1 Si; O to 1 Si (×2); C to 1 Ni (×2); H to 2 Ni"}}, "at_the_top": {"bonds_to_the_slab_Å": {"C1–Si(s)": [1.96], "O5–Si(s)": [1.7], "C6–Ni(s)": [2.23], "C8–Ni(s)": [2.21], "C9–Ni(s)": [2.16], "H11–Ni(s)": [1.58], "O13–Si(s)": [1.72]}, "own_bonds_Å": {"C1–C4": 1.48, "C4–O5": 1.34, "C4–C6": 1.4, "C6–C8": 1.46, "C8–C9": 1.43, "C8–O13": 1.38}, "bader_charge_e": -2.12, "bader_charges_e": {"C1": -0.56, "C4": 0.59, "O5": -1.35, "C6": -0.09, "C8": 0.47, "C9": -0.1, "O13": -1.3}, "work_function_eV": {"clean": 5.01, "with_it": 4.34}, "d_band_centre_of_the_bonded_atoms_when_clean_eV": -1.77, "largest_move_of_a_slab_atom_Å": 0.26, "wavenumbers_cm-1": "921i 117 159 169 236 274 307 345 369 430 457 469 493 522 609 621 662 732 767 843 879 923 970 1004 1027 1044 1131 1233 1267 1329 1390 1422 1474 1580 2979 3023 3054 3064 3108", "structure_Å": "C1 0.00 0.00 1.91; H2 0.78 -0.49 2.51; H3 -1.00 -0.35 2.18; C4 0.09 1.47 1.90; O5 -1.06 2.09 1.57; C6 1.29 2.19 2.02; H7 2.12 1.68 2.52; C8 1.41 3.63 1.88; C9 2.58 4.37 2.27; H10 2.39 5.32 2.76; H11 2.93 5.34 1.04; H12 3.44 3.82 2.66; O13 0.29 4.39 1.61; Si(s) 0.51 -0.20 0.03; Si(s) -1.71 2.37 0.03; Ni(s) 2.03 1.59 0.01; Ni(s) 2.67 4.08 0.12; Si(s) 0.42 4.93 -0.02"}}, "run_times": ["a search for a fragment's poses with the learned potential PET-MAD (93 atoms): 1,053 s on 16 vCPUs (Intel Xeon).", "a search for a step's saddles with the learned potential PET-MAD (93 atoms): 1,290 s on 16 vCPUs (AMD EPYC).", "rev-vdW-DF2 search for a saddle and its ends in our DFT code, with the learned potential PET-MAD choosing the steps (93 atoms): 731 s on 16 vCPUs (AMD EPYC).", "rev-vdW-DF2 relaxation of a slab in our DFT code (80 atoms): 40 s on 16 vCPUs (Intel Xeon).", "rev-vdW-DF2 single point on a slab in our DFT code, with a search for lower electronic states, 3 runs (80 to 93 atoms): 38 to 545 s each on 16 vCPUs (AMD EPYC, Intel Xeon).", "r²SCAN+rVV10 single point on a slab in our DFT code, with a search for lower electronic states, 2 runs (80 to 93 atoms): 311 to 477 s each on 16 vCPUs (Intel Xeon).", "optB88-vdW single point on a slab in our DFT code, with a search for lower electronic states, 2 runs (80 to 93 atoms): 35 to 63 s each on 16 vCPUs (AMD EPYC).", "RPBE single point on a slab in our DFT code, with a search for lower electronic states, 2 runs (80 to 93 atoms): 28 to 35 s each on 16 vCPUs (AMD EPYC).", "searches for saddles and their ends with a learned potential, and not DFT (93 atoms): 24 s on one shared H100.", "rev-vdW-DF2 force constants of an adsorbate by finite differences in our DFT code, 3 runs (93 atoms): 294 to 1,332 s each on 16 vCPUs (AMD EPYC, Intel Xeon)."]}